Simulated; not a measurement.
{"formula": "Cr2MnAl", "space_group": "F-43m", "property": "magnetic ground state among collinear orders", "method": {"name": "r²SCAN", "program": "dft", "known_error": "On metals of V to Ni other than oxides and halides in our tests, it told rightly whether a magnet has a net moment or is an antiferromagnet in 82 of 96, made strong magnets' net moments 14% too large on average, and gave moments to 13 of 22 that have no magnetic order. Its competing phases and elements may have used any of our builds. Put on one zero, their energies agreed within 0.13 meV per atom in nine of ten, but about one magnetic run in fifty ended in another state."}, "notes": ["The moments are spins alone, and a site's is that within a sphere whose radius is about 0.4 of its atom's shortest bond.", "A label such as Cr1 counts that element's sites, in the structure's order.", "The polarisation is averaged over about 0.1 eV.", "Moments that are too large can reverse the polarisation's sign, as they do in iron.", "r²SCAN puts the magnetic metals Cr, Fe and Co too low in energy beside many of their compounds, so one that has been made can seem unstable, most of all where that element is among its competing phases.", "In our tests r²SCAN made most magnetic metals' net moments too large, a few by over half. A weak moment can be several times too large, and even a large one may not be real.", "r²SCAN's large moments on Cr made several metals' volumes over 5% too large in our tests."], "caution": "Some of these results are doubtful; see the notes after them.", "structure": {"cell": {"a": 6.093}, "sites": [["Cr", "4a", 0, 0, 0], ["Cr", "4c", 0.25, 0.25, 0.25], ["Mn", "4b", 0.5, 0.5, 0.5], ["Al", "4d", 0.75, 0.75, 0.75]], "relaxed_in": "r²SCAN", "starting_structure": "a calculated one from the Open Quantum Materials Database"}, "values": {"magnetic_order": "ferrimagnetic", "kind_of_order_is_decided_in_this_method": true, "net_moment_μB_per_formula_unit": 3.9, "magnetisation_T": 0.8, "site_moments_μB": {"Cr1": 3.1, "Cr2": -2.85, "Mn": 3.58}, "spin_polarisation_at_fermi_level_percent": 50, "list_of_orders": [{"order": "the ground state's order (spins opposed in all of the Cr1–Cr2 pairs at 2.64 Å and all of the Cr2–Mn pairs at 2.64 Å)", "energy_meV_per_magnetic_atom": -169}, {"order": "spins opposed in all of the Cr1–Cr2 pairs at 2.64 Å and none of the Cr2–Mn pairs at 2.64 Å", "energy_meV_per_magnetic_atom": 0}, {"order": "Cr opposed to Mn (spins opposed in none of the Cr1–Cr2 pairs at 2.64 Å and all of the Cr2–Mn pairs at 2.64 Å)", "energy_meV_per_magnetic_atom": 114}]}, "ground_state": {"method": "r²SCAN", "program": "dft", "energy_above_hull_meV_per_atom": 54}, "notes_on_the_results": {"notes": ["By their coarse meshes of k-points, the list's energies can be several meV off.", "Spins are opposed in all of the Cr1–Cr2 pairs at 2.64 Å and in all of the Cr2–Mn pairs at 2.64 Å.", "This is the lowest state found from 21 collinear starts. The list's distances and energies, per Cr or Mn atom, are from rougher runs with fewer k-points, on one structure close to the final one. With the two compared states relaxed and with the full k-points, this state lies 55 meV per Cr or Mn atom below the state that a start with parallel spins led to. Some spins of a parallel start turned over by themselves, so there is no relaxed parallel state to compare with. The list leaves out further states.", "It isn't a half-metal: the minority spin has a gap of 0.15 eV, but the Fermi level lies 0.18 eV above it."]}}